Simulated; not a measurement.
{"formula": "Y5In2Ge2", "space_group": "Cmce", "property": "electric field gradients and quadrupole couplings", "method": {"name": "r²SCAN", "program": "dft", "known_error": "In our tests on 74 crystals, 83 quadrupole couplings of various elements lay typically 10% from the measured ones, and within 25% four times in five, though small ones can be far off."}, "notes": ["The gradients are for atoms at rest. Vzz is the tensor's principal value of largest size. A coupling is the size of eQVzz/h, for the isotope's tabulated quadrupole moment Q (Stone, IAEA, INDC(NDS)-0833, 2021). A site's number counts its element's sites in the structure's order.", "Spin–orbit coupling is left out, which can move the gradients at and beside In. In our tests it moved some heavy elements' by next to nothing, and Bi's in Bi₂Se₃ by over half."], "caution": "Some of these results are doubtful; see the notes after them.", "structure": {"cell": {"a": 15.631, "b": 7.902, "c": 7.777}, "sites": [["Y", "4a", 0, 0, 0], ["Y", "16g", 0.1259, 0.1718, 0.3332], ["In", "8d", 0.2139, 0, 0], ["Ge", "8f", 0, 0.1374, 0.6404]], "relaxed_in": "r²SCAN", "starting_structure": "a calculated one from the Alexandria database"}, "values": {"sites": {"Y1": {"Vzz_1e21_V_per_m2": 3.51, "asymmetry": 0.58}, "Y2": {"Vzz_1e21_V_per_m2": -4.73, "asymmetry": 0.87}, "In": {"Vzz_1e21_V_per_m2": 15.2, "asymmetry": 0.49, "Vzz_axis": "at 88° to its shortest bond (to Y)", "isotope": "115In", "quadrupole_coupling_size_MHz": 283, "highest_NQR_line_MHz": 46.3}, "Ge": {"Vzz_1e21_V_per_m2": 4.92, "asymmetry": 0.32, "isotope": "73Ge", "quadrupole_coupling_size_MHz": 23.3, "highest_NQR_line_MHz": 3.86}}}, "ground_state": {"method": "r²SCAN", "program": "dft", "energy_above_hull_meV_per_atom": 78, "magnetic_order": "none"}, "notes_on_the_results": {"notes": ["By Löwdin's projections, In's p orbital along the axis of Vzz holds 0.71 electrons, and the two across it 0.92 each on average. These counts move charge from anions to cations, so they compare only between sites with like neighbours, and to about 0.03 electron. In our tests such counts followed large changes of a gradient, but not always those of about 10%.", "At Y1, Y2 and Ge, a coarser mesh of k-points may change the gradient by up to a quarter, or by 0.04 × 10²¹ V/m² where it is small.", "Where the asymmetry is near 1, Vzz's sign and axis say little."]}, "run_times": {"this_property": ["r²SCAN single point with electric field gradients, 2 runs (18 atoms): 19 s (384 k-points) and 23 s (200 k-points) on 16 vCPUs.", "r²SCAN single point (18 atoms, 200 k-points): 30 s on 16 vCPUs (Intel Xeon).", "Together these used 19 vCPU-minutes."]}}